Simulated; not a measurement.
{"formula": "Zr2ZnSb", "space_group": "P2_1/m", "property": "electric field gradients and quadrupole couplings", "method": {"name": "r²SCAN", "program": "dft", "known_error": "In our tests on 74 crystals, 83 quadrupole couplings of various elements lay typically 10% from the measured ones, and within 25% four times in five, though small ones can be far off."}, "notes": ["The gradients are for atoms at rest. Vzz is the tensor's principal value of largest size. A coupling is the size of eQVzz/h, for the isotope's tabulated quadrupole moment Q (Stone, IAEA, INDC(NDS)-0833, 2021). A site's number counts its element's sites in the structure's order.", "Spin–orbit coupling is left out, which can move the gradients at and beside Sb. In our tests it moved some heavy elements' by next to nothing, and Bi's in Bi₂Se₃ by over half."], "caution": "Some of these results are doubtful; see the notes after them.", "values": {"sites": {"Zr1": {"Vzz_1e21_V_per_m2": -1.78, "asymmetry": 0.68, "isotope": "91Zr", "quadrupole_coupling_size_MHz": 7.58, "highest_NQR_line_MHz": 2.11}, "Zr2": {"Vzz_1e21_V_per_m2": 1.29, "asymmetry": 0.2, "isotope": "91Zr", "quadrupole_coupling_size_MHz": 5.49, "highest_NQR_line_MHz": 1.63}, "Zn": {"Vzz_1e21_V_per_m2": -3.68, "asymmetry": 0.07, "isotope": "67Zn", "quadrupole_coupling_size_MHz": 10.9, "highest_NQR_line_MHz": 3.26}, "Sb": {"Vzz_1e21_V_per_m2": -5.21, "asymmetry": 0.39, "Vzz_axis": "along c", "isotope": "121Sb", "quadrupole_coupling_size_MHz": 68.4, "highest_NQR_line_MHz": 19.9}}}, "structure": {"cell": {"a": 5.628, "b": 3.976, "c": 7.919, "beta": 110.63}, "sites": [["Zr", "2e", 0.2007, 0.25, 0.4333], ["Zr", "2e", 0.2159, 0.25, 0.9221], ["Zn", "2e", 0.6831, 0.25, 0.2949], ["Sb", "2e", 0.6613, 0.25, 0.7881]], "relaxed_in": "r²SCAN", "starting_structure": "a calculated one from the Alexandria database"}, "ground_state": {"method": "r²SCAN", "program": "dft", "energy_above_hull_meV_per_atom": 85, "magnetic_order": "none"}, "notes_on_the_results": {"notes": ["By Löwdin's projections, Sb's p orbital along the axis of Vzz holds 1.30 electrons, and the two across it 1.30 each on average. These counts move charge from anions to cations, so they compare only between sites with like neighbours, and to about 0.03 electron. In our tests an imbalance of under 0.2 electron followed the gradient poorly.", "At Zr1, Zr2 and Zn, a coarser mesh of k-points may change the gradient by up to a quarter, or by 0.04 × 10²¹ V/m² where it is small."]}, "run_times": {"this_property": ["r²SCAN single point with electric field gradients, 2 runs (8 atoms): 15 s (1,080 k-points) and 29 s (2,376 k-points) on 16 vCPUs (Intel Xeon).", "r²SCAN single point (8 atoms, 560 k-points): 12 s on 16 vCPUs (AMD EPYC).", "Together these used 15 vCPU-minutes."]}}